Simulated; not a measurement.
{"property": "hyperfine couplings of a paramagnetic defect, as ESR and ENDOR would see them", "host": "Hf₀.₅Zr₀.₅O₂ in hafnia's polar orthorhombic form, with Hf and Zr in alternate (001) planes", "formula": "HfZrO4", "defect": "S on a site of O", "symbol": "S_O", "charge": 3, "spin_S": "1/2", "lies_on": "site 2 of O's 4 kinds (2 Hf and 1 Zr at a mean 2.11 Å in the crystal)", "method": "Every coupling is calculated by DFT, and not measured, in the plane-wave PAW program VASP 6.6.1 (a patched build), with the tensors as in Szász, Hornos, Marsman and Gali (Phys. Rev. B 88, 075202). Each is under its method's name: the screened hybrid HSE06; DD-PBE0, an unscreened hybrid with a share of 1/ε∞ = 0.205 of exact exchange (with ε∞ from r²SCAN in our DFT code); the meta-GGA r²SCAN; or the GGA PBEsol. With less exact exchange a trapped carrier tends to spread further. The cell has 144 sites, on r²SCAN's lattice from our DFT code, with the Γ point alone, a cutoff of 400 eV and the PAW files Hf_sv, O, S_GW and Zr_sv_GW. The starting structure and the spin came from an earlier search over sites, shapes and spins, in r²SCAN and HSE06 in our DFT code. HSE06 relaxed it at that spin, aiming at forces under 0.05 eV/Å. Each method was then made self-consistent at that one structure and spin, from HSE06's orbitals. The contact term includes VASP's perturbative term for the core's polarisation at O, which VASP finds with a GGA's potential in every method. It leaves out the frozen core's polarisation at Hf, S and Zr. No quadrupole coupling is given for Hf, as the field gradient there depends too much on the PAW file or on spin–orbit coupling. The calculation is scalar-relativistic, with no spin–orbit coupling, and so has no g shift and no orbital term. It has no vibrations either. Nuclear spins, moments and abundances are from EasySpin's table, after Stone (IAEA INDC(NDS)-0658 and 0650).", "lab_check": "For nuclei other than transition-metal guests' own, the method passed its check against 73 measured couplings of 45 centres: HSE06's median error in a coupling's size was 7%, with 65 within 30%. DD-PBE0's was 7%, r²SCAN's 10% and PBEsol's 19%. HSE06's median error in 16 measured quadrupole couplings' sizes was 8%, and 58 of 71 centres had the point group of their source's model. Signs weren't checked, and many of the measured values were read from abstracts or from others' tables. Another 8 measured centres have no finished calculation.", "known_error": "In tests in HSE06 on a few centres, the largest coupling of the atom with the most spin changed by up to 7% in a cell twice as large (5 centres, in SiC, AlN, Si₃N₄ and HfO₂), by up to 3% with a higher cutoff and finer grids (9 centres), and by under 1% when relaxed further (10). In the first two of those tests, weaker couplings changed by up to 11% and 6%. All of those were at the Γ point. For five more centres in smaller cells of InGaZnO₄, In₂O₃ and ZnO, three of them at a mean-value point, the higher cutoff and finer grids changed none by over 4%. In narrower gaps the spin reaches further, and the errors are larger: for Se⁺ in Si, in PBEsol, 512 sites on a mesh changed the nearest Si's coupling by about 20%, and a weaker one by over a factor of two. Each PAW file was tested on a few small radicals or free ions, against all-electron X2C in PySCF in the same functional, with the coupling's operator by our own code. Each isotope below has VASP's error in a for the worst test with s-like spin, and for the worst with pure p or d spin, whose a comes from polarisation alone, where there was such a test. Those errors are percentages of the all-electron HSE06 value, and a positive one lies on the side away from zero. With p or d spin, much of r²SCAN's and PBEsol's difference from HSE06 in a is this error in the core's treatment, so b and the atoms' spins compare the functionals more fairly. The field gradients weren't tested in that way. Quadrupole couplings of B, Zn, Ga, Ge and In may be somewhat off. Searching 47 defects again, with three times the random moves, found a state that was over 0.1 eV lower at 5 of their 154 stable charges (3%), all in oxides.", "definitions": "Couplings are for H = S·A·I, with the state's whole spin S, and include the sign of the isotope's magnetic moment. The isotropic part a is the contact term. The axial part b is half of the dipolar principal value of largest size, so an axial tensor has a + 2b along its axis and a − b across it. At g = 2, 28.0 MHz splits a line by 1 mT. Vzz is the electric field gradient's principal value of largest size, and η is |Vxx − Vyy|/|Vzz|. In the methods other than HSE06, b and Vzz are from the principal values whose axes lie nearest to HSE06's. An atom's spin is the net spin, in electrons, of all the space that is nearer to it than to any other atom, so a vacancy's is shared among its neighbours. The parts by angular momentum are those within its PAW sphere, which misses much of a diffuse orbital and can take in some of a neighbour's. Places are in Å from the defect's middle. They and the axes are in the Cartesian frame of the primitive cell below. A small v is a vacancy.", "notes": ["In the search this charge was never the lowest, at any Fermi level in the gap, so it would be seen only out of equilibrium, as after light or irradiation.", "A small a of Zr is rough, and wasn't used in finding the point group. The couplings were calculated with VASP's fine grid doubled. "], "structure_in_HSE06": {"in_words": "One S lies 0.97 Å from a 3-fold site of O, with 2 O at 1.64 to 2.06 Å, 1 Zr at 2.46 Å and 3 Hf at 2.51 to 3.03 Å.", "atoms_as_element_x_y_z_spin": ["S 0.00 0.00 0.00 0.44", "O 1.44 0.78 -0.01 0.05", "O 1.02 -1.66 -0.68 0.30", "Zr -0.36 -0.79 -2.30 0.00", "Hf -0.02 2.38 0.81 0.09", "O -1.61 -1.83 -0.71 0.02", "O 0.49 1.11 2.48 0.01", "O 1.25 -1.73 1.88 0.00", "O 0.55 0.97 -2.72 0.00", "Hf 2.76 -0.85 0.68 0.00"]}, "spin_on_all_atoms_by_element": {"HSE06": {"Hf": 0.09, "O": 0.46, "S": 0.44, "Zr": 0.01}, "DD-PBE0": {"Hf": 0.09, "O": 0.46, "S": 0.44, "Zr": 0.02}, "r²SCAN": {"Hf": 0.09, "O": 0.47, "S": 0.43, "Zr": 0.02}, "PBEsol": {"Hf": 0.09, "O": 0.47, "S": 0.42, "Zr": 0.02}}, "isotopes": {"³³S": {"I": "3/2", "γ/2π_MHz/T": 3.272, "Q_barn": -0.0678, "natural_abundance_percent": 0.76, "tests_on_radicals": {"with s-like spin": {"all_electron_a_in_HSE06_MHz": 230, "VASP's_error_percent": {"HSE06": 1, "r²SCAN": -3, "PBEsol": 3}}, "with pure p spin": {"all_electron_a_in_HSE06_MHz": 34.3, "VASP's_error_percent": {"HSE06": -1, "r²SCAN": -18, "PBEsol": 18}}, "VASP's_error_in_b_in_HSE06_percent": 0}}, "¹⁷O": {"I": "5/2", "γ/2π_MHz/T": -5.774, "Q_barn": -0.0256, "natural_abundance_percent": 0.038, "tests_on_radicals": {"with s-like spin": {"all_electron_a_in_HSE06_MHz": -275, "VASP's_error_percent": {"HSE06": 3, "r²SCAN": 15, "PBEsol": 6}}, "with pure p spin": {"all_electron_a_in_HSE06_MHz": -58.8, "VASP's_error_percent": {"HSE06": 5, "r²SCAN": 69, "PBEsol": 19}}, "VASP's_error_in_b_in_HSE06_percent": 2}}, "¹⁷⁷Hf": {"I": "7/2", "γ/2π_MHz/T": 1.728, "Q_barn": 3.37, "natural_abundance_percent": 18.6, "tests_on_radicals": {"with pure d spin": "none", "with s-like spin": {"all_electron_a_in_HSE06_MHz": 511, "VASP's_error_percent": {"HSE06": 10, "r²SCAN": 10, "PBEsol": 12}}, "VASP's_error_in_b_in_HSE06_percent": -7}}, "⁹¹Zr": {"I": "5/2", "γ/2π_MHz/T": -3.975, "Q_barn": -0.176, "natural_abundance_percent": 11.22, "tests_on_radicals": {"with pure d spin": {"all_electron_a_in_HSE06_MHz": 241, "VASP's_error_percent": {"HSE06": 16, "r²SCAN": 58}}, "with s-like spin": {"all_electron_a_in_HSE06_MHz": -255, "VASP's_error_percent": {"HSE06": -12, "r²SCAN": -9, "PBEsol": -10}}, "VASP's_error_in_b_in_HSE06_percent": 0}}}, "about_the_shells": "No symmetry was imposed on the runs. The approximate point group has those of the crystal's operations that keep the nearby atoms within 0.07 Å (0.2 Å in a flexible network, if its bonds match), and the main spins and their couplings within 15%, in HSE06 or on a mesh if one was run. Spins and tensors are averaged over it, since the supercell and its k-point often have less symmetry than the defect. Where they split like nuclei by more than that, the group found is too low. A shell is the nuclei of one element that lie about as far from the defect's middle and whose principal values match within about 5% of the largest, by symmetry or by chance. Its values are their mean, and its place, neighbours and axis are those of one of them. Only the defect's own atoms, those with the most spin and the most strongly coupled are given, and none that lies nearly as close to the defect's image in the next cell. The values are for one frozen structure, whose spin can be gathered on fewer atoms than ESR finds. A real centre that hops or tunnels between like distortions shows their average, and one on another of the host's sites may differ.", "approximate_point_group": "C1", "shells": [{"nucleus": "³³S", "count": 1, "role": "the defect's own and the one with the most spin in HSE06", "place_Å": "0.00 0.00 0.00", "neighbours": "1 O at 1.64 Å, 1 Zr at 2.46 Å and 3 Hf at 2.51 to 3.03 Å", "spin_on_each_atom": {"HSE06": 0.444, "DD-PBE0": 0.441, "r²SCAN": 0.431, "PBEsol": 0.415}, "spin_in_its_sphere_in_HSE06": {"s": 0.027, "p": 0.27, "d": 0.019}, "isotropic_a_MHz": {"HSE06": 115, "DD-PBE0": 111, "r²SCAN": 127, "PBEsol": 99.7}, "axial_b_MHz": {"HSE06": 47.5, "DD-PBE0": 47.1, "r²SCAN": 45.5, "PBEsol": 43.3}, "principal_values_in_HSE06_MHz": [210, 69.6, 65.6], "axis_of_b_in_HSE06": "-0.21 0.97 0.16", "quadrupole_coupling_eQVzz/h_MHz": {"HSE06": 48.5, "DD-PBE0": 48.2, "r²SCAN": 46.9, "PBEsol": 45.2}, "η_in_HSE06": 0.72}, {"nucleus": "¹⁷O", "count": 1, "place_Å": "1.02 -1.66 -0.68", "from_the_nearest_atom_with_the_most_spin_Å": 2.06, "neighbours": "1 S at 2.06 Å, 2 Hf at 2.21 to 2.35 Å and 2 Zr at 2.30 to 2.37 Å", "spin_on_each_atom": {"HSE06": 0.299, "DD-PBE0": 0.294, "r²SCAN": 0.287, "PBEsol": 0.259}, "spin_in_its_sphere_in_HSE06": {"s": 0.012, "p": 0.257}, "isotropic_a_MHz": {"HSE06": -91.4, "DD-PBE0": -86.8, "r²SCAN": -101, "PBEsol": -67.6}, "core's_part_of_a_in_HSE06_MHz": 42.5, "axial_b_MHz": {"HSE06": -49.6, "DD-PBE0": -48.7, "r²SCAN": -48.0, "PBEsol": -41.5}, "principal_values_in_HSE06_MHz": [-191, -41.9, -41.6], "axis_of_b_in_HSE06": "-0.58 0.74 0.34", "quadrupole_coupling_eQVzz/h_MHz": {"HSE06": -5.54, "DD-PBE0": -5.44, "r²SCAN": -5.37, "PBEsol": -4.74}, "η_in_HSE06": 0.22}, {"nucleus": "¹⁷⁷Hf", "count": 1, "place_Å": "-0.02 2.38 0.81", "from_the_nearest_atom_with_the_most_spin_Å": 2.51, "neighbours": "6 O at 1.97 to 2.31 Å and 1 S at 2.51 Å", "spin_on_each_atom": {"HSE06": 0.09, "DD-PBE0": 0.09, "r²SCAN": 0.091, "PBEsol": 0.091}, "spin_in_its_sphere_in_HSE06": {"s": 0.002, "p": 0.007, "d": 0.051}, "isotropic_a_MHz": {"HSE06": 90.4, "DD-PBE0": 89.7, "r²SCAN": 91.0, "PBEsol": 85.7}, "axial_b_MHz": {"HSE06": 13.8, "DD-PBE0": 13.9, "r²SCAN": 13.6, "PBEsol": 13.6}, "principal_values_in_HSE06_MHz": [118, 77.6, 75.6], "axis_of_b_in_HSE06": "0.48 0.79 0.39"}, {"nucleus": "¹⁷O", "count": 1, "place_Å": "1.44 0.78 -0.01", "from_the_nearest_atom_with_the_most_spin_Å": 1.64, "neighbours": "1 S at 1.64 Å, 2 Hf at 2.22 to 2.31 Å and 1 Zr at 2.53 Å", "spin_on_each_atom": {"HSE06": 0.047, "DD-PBE0": 0.049, "r²SCAN": 0.05, "PBEsol": 0.055}, "spin_in_its_sphere_in_HSE06": {"s": 0.001, "p": 0.032}, "isotropic_a_MHz": {"HSE06": -8.32, "DD-PBE0": -7.97, "r²SCAN": -12.3, "PBEsol": -6.22}, "core's_part_of_a_in_HSE06_MHz": 5.74, "axial_b_MHz": {"HSE06": -9.87, "DD-PBE0": -9.87, "r²SCAN": -10.2, "PBEsol": -9.54}, "principal_values_in_HSE06_MHz": [-28.1, 3.53, -0.43], "axis_of_b_in_HSE06": "0.74 -0.67 -0.10", "quadrupole_coupling_eQVzz/h_MHz": {"HSE06": -9.87, "DD-PBE0": -9.77, "r²SCAN": -9.72, "PBEsol": -8.91}, "η_in_HSE06": 0.37}, {"nucleus": "¹⁷O", "count": 1, "place_Å": "-1.61 -1.83 -0.71", "from_the_nearest_atom_with_the_most_spin_Å": 2.54, "neighbours": "2 Hf at 2.11 to 2.43 Å and 2 Zr at 2.24 to 2.27 Å", "spin_on_each_atom": {"HSE06": 0.023, "DD-PBE0": 0.024, "r²SCAN": 0.025, "PBEsol": 0.028}, "spin_in_its_sphere_in_HSE06": {"s": 0.001, "p": 0.018}, "isotropic_a_MHz": {"HSE06": -8.16, "DD-PBE0": -7.88, "r²SCAN": -9.39, "PBEsol": -6.25}, "core's_part_of_a_in_HSE06_MHz": 3.04, "axial_b_MHz": {"HSE06": -4.1, "DD-PBE0": -4.16, "r²SCAN": -4.32, "PBEsol": -4.49}, "principal_values_in_HSE06_MHz": [-16.4, -4.19, -3.94], "axis_of_b_in_HSE06": "0.61 0.72 0.35", "quadrupole_coupling_eQVzz/h_MHz": {"HSE06": -1.14, "DD-PBE0": -1.16, "r²SCAN": -1.19, "PBEsol": -1.25}, "η_in_HSE06": 0.62}, {"nucleus": "⁹¹Zr", "count": 1, "place_Å": "2.32 -3.15 -1.98", "from_the_nearest_atom_with_the_most_spin_Å": 4.38, "neighbours": "7 O at 1.97 to 2.37 Å", "spin_on_each_atom": {"HSE06": 0.01, "DD-PBE0": 0.01, "r²SCAN": 0.01, "PBEsol": 0.012}, "spin_in_its_sphere_in_HSE06": {"s": 0.001, "p": 0.003, "d": 0.003, "f": 0.001}, "isotropic_a_MHz": {"HSE06": -4.52, "DD-PBE0": -4.18, "r²SCAN": -4.62, "PBEsol": -2.68}, "axial_b_MHz": {"HSE06": -4.75, "DD-PBE0": -4.78, "r²SCAN": -4.93, "PBEsol": -4.84}, "principal_values_in_HSE06_MHz": [-14.0, 0.32, 0.14], "axis_of_b_in_HSE06": "-0.58 0.69 0.43", "quadrupole_coupling_eQVzz/h_MHz": {"HSE06": 21.5, "DD-PBE0": 21.4, "r²SCAN": 21.1, "PBEsol": 20.5}, "η_in_HSE06": 0.05}, {"nucleus": "¹⁷⁷Hf", "count": 1, "place_Å": "2.76 -0.85 0.68", "from_the_nearest_atom_with_the_most_spin_Å": 2.97, "neighbours": "7 O at 2.06 to 2.35 Å and 1 S at 2.97 Å", "spin_on_each_atom": {"HSE06": 0.001, "DD-PBE0": 0.001, "r²SCAN": 0.001, "PBEsol": 0.002}, "isotropic_a_MHz": {"HSE06": 8.66, "DD-PBE0": 9.13, "r²SCAN": 9.22, "PBEsol": 11.3}, "axial_b_MHz": {"HSE06": 1.2, "DD-PBE0": 1.22, "r²SCAN": 1.22, "PBEsol": 1.34}, "principal_values_in_HSE06_MHz": [11.1, 7.77, 7.16], "axis_of_b_in_HSE06": "-0.46 0.77 -0.45"}, {"nucleus": "¹⁷O", "count": 1, "place_Å": "1.25 3.47 1.91", "from_the_nearest_atom_with_the_most_spin_Å": 4.15, "neighbours": "2 Hf at 2.01 to 2.14 Å and 2 Zr at 2.23 to 2.33 Å", "spin_on_each_atom": {"HSE06": 0.017, "DD-PBE0": 0.017, "r²SCAN": 0.02, "PBEsol": 0.022}, "spin_in_its_sphere_in_HSE06": {"s": 0.001, "p": 0.014}, "isotropic_a_MHz": {"HSE06": -4.3, "DD-PBE0": -4.16, "r²SCAN": -5.42, "PBEsol": -3.6}, "core's_part_of_a_in_HSE06_MHz": 2.34, "axial_b_MHz": {"HSE06": -2.94, "DD-PBE0": -3.03, "r²SCAN": -3.37, "PBEsol": -3.62}, "principal_values_in_HSE06_MHz": [-10.2, -1.37, -1.35], "axis_of_b_in_HSE06": "0.87 0.00 0.49", "quadrupole_coupling_eQVzz/h_MHz": {"HSE06": -1.49, "DD-PBE0": -1.48, "r²SCAN": -1.46, "PBEsol": -1.42}, "η_in_HSE06": 0.13}], "agreement_between_methods": {"about": "Each is against HSE06. The overlap is 1 − Σ|s − s′|/Σ(|s| + |s′|) over all atoms, and is 1 where their spins are the same. The counts and the mean are over the shells above that have a principal value of 5 MHz or more in HSE06, and the mean is of the changes' sizes, in the principal value whose axis lies nearest to that of HSE06's largest. DD-PBE0 has nearly HSE06's share of exact exchange in this host, so their agreement is little test.", "DD-PBE0": {"overlap_of_the_atoms'_spins": 0.99, "shells_with_the_same_sign_of_a": "8 of 8", "same_strongest_shell": true, "mean_change_in_the_largest_principal_value_percent": 2}, "r²SCAN": {"overlap_of_the_atoms'_spins": 0.98, "shells_with_the_same_sign_of_a": "8 of 8", "same_strongest_shell": true, "mean_change_in_the_largest_principal_value_percent": 8}, "PBEsol": {"overlap_of_the_atoms'_spins": 0.93, "shells_with_the_same_sign_of_a": "8 of 8", "same_strongest_shell": true, "mean_change_in_the_largest_principal_value_percent": 12}}, "host_crystal": {"space_group": "Pc", "primitive_cell_Å": ["0.0000 5.0511 0.0000", "-0.0077 0.0000 5.0781", "5.2654 0.0000 -0.0080"], "supercell_matrix": [[-2, 1, -1], [1, -2, -1], [-1, -2, 1]], "nearest_image_Å": 12.5}, "run_times": ["a rough start in PBEsol or PBEsol+U, an HSE06 relaxation, and the couplings in HSE06 and then in the three other methods, in VASP (144 atoms): 13,302 s on 16 vCPUs (AMD EPYC)."]}